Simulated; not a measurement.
{"formula": "Mg7In6", "space_group": "R-3m", "property": "Bader charges", "method": {"name": "r²SCAN, with Bader's analysis of the density", "program": "our DFT code", "known_error": "In our tests on over 100 crystals, our DFT code's and VASP's mean charges of an element differed by 0.01 e in the median, and by about 0.3 e at most, in perchlorates, where our DFT code's match a calculation with all the electrons."}, "notes": ["Sites are numbered by element in the order of the structure's list, and are given only where an element's atoms differ by 0.05 e or more.", "A Bader charge is not an oxidation state: in a salt it's usually smaller, and in an alloy it also counts how the atoms share the space.", "Our own script averages the atoms' charges, and gives any maximum of the density on a bond between two like atoms of a non-metal or metalloid to those atoms.", "Electrons between the atoms, as in an electride, count as an atom's unless the density has a maximum there."], "structure": {"cell": {"a": 5.955, "c": 30.279}, "sites": [["Mg", "3a", 0, 0, 0], ["Mg", "18h", 0.1661, 0.8339, 0.7474], ["In", "6c", 0, 0, 0.1671], ["In", "6c", 0, 0, 0.3447], ["In", "6c", 0, 0, 0.4501]], "relaxed_in": "r²SCAN", "starting_structure": "a calculated one from the Alexandria database"}, "values": {"mean_charges_e": {"Mg": 1.27, "In": -1.07}, "charges_of_unlike_sites_e": {"Mg1": 1.07, "Mg2": 1.31, "In1": -1.41, "In2": -0.75, "In3": -1.04}, "mean_basin_volumes_Å3": {"Mg": 9.4, "In": 36.8}, "electrons_outside_the_atoms_per_formula_unit": 2.52}, "ground_state": {"method": "r²SCAN", "program": "our DFT code", "energy_above_hull_meV_per_atom": 120, "magnetic_order": "none"}, "notes_on_the_results": {"notes": ["The density has maxima away from the nuclei, whose 2.52 electrons per formula unit belong to no atom.", "The basins leave out 7% of the cell, where the density is under 0.001 electrons per bohr³ or belongs to no atom."]}, "run_times": {"this_property": ["Our DFT code, r²SCAN single point with Bader charges (13 atoms, 338 k-points): 23 s on 4 vCPUs (AMD EPYC)."]}}